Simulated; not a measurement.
{"formula": "Sr7Hf(BO3)6", "space_group": "R-3", "property": "point defect", "of": {"defect": "Sr vacancy", "site": ["Sr", "18f", 0.0406, 0.4628, 0.316]}, "method": {"name": "r²SCAN supercell at one k-point, searched from several starting structures in PBEsol, corrected for its size, and set against HSE06's band edges", "program": "VASP 6.6.1, with our DFT code for the band edges and the permittivity, and pydefect 0.10.1 for the correction"}, "notes": ["Each charge's spin was chosen at a k-point that splits degenerate levels, and in PBEsol unless another came close there, so a higher one may be the true one. Only the nearest neighbours are listed, so longer bonds may be left out.", "The remaining notes are on the crystal's structure and ground state.", "The gap in r²SCAN is typically 20 to 30% too narrow, by our tests."], "caution": "Some of these results are doubtful; see the notes after them.", "structure": {"cell": {"a": 12.497, "c": 9.413}, "sites": [["Sr", "3a", 0, 0, 0], ["Sr", "18f", 0.0406, 0.4628, 0.316], ["Hf", "3b", 0, 0, 0.5], ["B", "18f", 0.0553, 0.1988, 0.2429], ["O", "18f", 0.0067, 0.7428, 0.7992], ["O", "18f", 0.0399, 0.1561, 0.3844], ["O", "18f", 0.0475, 0.8669, 0.1581]], "relaxed_in": "r²SCAN", "starting_structure": "a calculated one from the Materials Cloud three-dimensional crystals database, as copied in the data set Massive Atomic Diversity"}, "values": {"stable_charges": null, "transition_levels": null, "formation_energy_with_fermi_level_at_valence_band_top_eV": null, "formation_energy_with_fermi_level_in_mid_gap_eV": null}, "ground_state": {"method": "r²SCAN", "program": "our DFT code", "energy_above_hull_meV_per_atom": 0, "magnetic_order": "none"}, "notes_on_the_results": {"notes": ["Charges from +2 to −2 were calculated, in a supercell of 64 atoms whose images lie 9.6 Å apart. There, at one mean-value k-point, away from Γ, VASP relaxed 53 defect structures with PBEsol, and then, with r²SCAN, the best at each charge that the defect held. A relaxation stops, often at its first step in the second functional, once it is predicted to gain under 4 meV more in the first or 8 meV in the second, and that gain is counted. One that runs out of steps may have up to 50 meV left. The size correction (after Kumagai and Oba) uses a static permittivity of 10.5 to 11.1 by axis. Of two sites it is on the one that is lowest at a charge of −2, by 0.33 eV in PBEsol. Its other charges were started only there, and on another site its levels may differ.", "The band edges are HSE06's, by our DFT code, 6.1 eV apart. Aligned by the mean electrostatic potential, HSE06's valence-band top lies 0.83 eV below r²SCAN's, and its conduction-band bottom 0.30 eV above r²SCAN's, whose gap is 4.99 eV with the supercell's settings. These values leave out spin–orbit coupling, which hardly changes the ground state's gap. Unless it is said below, a deep level stays put while those edges move, so its depth changes by that edge's shift.", "The defect's levels aren't settled, since at a charge of +1 a run didn't finish or didn't settle.", "The study goes on without counting those runs of the defect, so none of the numbers below is settled. The perfect crystal itself may gain by the distortion that one of the defect's states sets off. As the Fermi level rises through the gap, the defect's charge goes from +2 to 0, then −1, then −2. (+2/0) isn't settled: at a charge of +1, a state that holds its electron may be missing. Whatever that state's energy, the charges +2 and 0 cross 0.12 eV above the valence-band top and 6.01 eV below the conduction-band bottom. The charge of 0 may not be stable at all, since the state at a charge of +1 may lie lower. (0/−1) isn't settled: it comes out 0.33 eV above the valence-band top and 5.79 eV below the conduction-band bottom, but would move towards the trapped hole's level by as much as that one is too deep. The crossing (0/−2) doesn't depend on that, and lies 1.19 eV above the valence-band top. (−1/−2) lies 2.04 eV above the valence-band top and 4.08 eV below the conduction-band bottom: its hole traps itself on a single O (one with 1 B and 3 Sr neighbours). That comes from the closed shell's own orbital, counted from the band edge, which avoids the self-interaction that spreads such a carrier. This level moves with that edge, so HSE06's shift is no part of its depth.", "At a charge of −2, its 8 nearest O (at first 2.48 to 2.92 Å away) move by up to 0.5 Å outwards, and its nearest B (at first 2.99 Å away) moves about 0.1 Å outwards. At a charge of 0, one O atom nearby moves 2.3 Å away from the site, and then has 1 B at 1.36 Å, while 4 other O atoms move 1.3 to 2.0 Å, and two O have formed a bond of 1.47 Å. At a charge of +2, with two unpaired electrons and 93% of the atoms' spin on two O, one O atom nearby moves 2.4 Å, into the empty site, and then has 1 O at 1.23 Å. At a charge of −1 the defect has the trapped hole. 73% of its orbital is on one O, with 22% in all on two more O nearby. The first O's bond to B, of 1.35 Å, lengthens by 0.04 Å, and its 3 bonds to Sr, of 2.46 to 3.11 Å, lengthen by between 0.06 and 0.32 Å.", "Formation energy, not settled: 0.66 eV with the Fermi level in mid-gap (4.17 eV at the valence-band top and −5.47 eV at the conduction-band bottom), under the conditions of growth that favour the defect most, with a chemical potential, counted from the element at 0 K, of −5.74 eV for Sr, in equilibrium with O₂ gas at 1000 K and 1 bar, solid SrHf(BO₃)₂ from OQMD and solid SrB₂O₄ from the Materials Project. Under the conditions that favour it least, it costs 3.41 eV more. Where the energy is below zero, the defect would form until it had moved the Fermi level.", "At a charge of −1 the defect can capture an electron from the conduction-band bottom, which frees 4.08 eV. Its luminescence isn't settled, since its levels aren't, so these numbers are only for information. The atoms then move, by 3.8 amu^½ Å in mass-weighted distance, and give 1.34 eV to phonons, so the emission peaks at 2.75 eV. Of that relaxation, 0.49 eV is the correction for the cell's size, mostly for the ions' polarisation beyond it. The motion and its forces are only those within the cell. By the forces that set off that motion, the phonons' mean energy is 84 meV, and so the Huang–Rhys factor is 16. That makes the band 0.79 eV wide at half its height in the cold, and 0.82 eV at 300 K. The two states' parabolas cross 1.4 eV up, which is the classical barrier to capture without light. Any error in HSE06's gap passes into these energies.", "At a charge of +2, +1 and 0 at least one starting structure didn't settle, or rearranged the whole cell, and is left out. At a charge of 0 or above, the vacancy's holes can bond the anions around it in many ways. So further starting structures brought those anions together, or moved one towards the empty site. The most promising new structures, if any, were also relaxed in r²SCAN, and count where it finds them clearly lower. A still lower one isn't ruled out.", "These further numbers aren't settled. A state at a charge of +1 isn't counted, since this method can't put a further, loosely held hole on the same footing as the trapped first one. If it is counted, then by r²SCAN's own states, at +2, +1, 0, −1 and −2, without the trapped one, the metastable (+2/+1) lies 0.24 eV above the valence-band top. A carrier in a wide orbital is counted from its band edge there, and moves with it from r²SCAN to HSE06. The energy of so spread a hole depends on the cell. At its one k-point, the perfect crystal's highest filled level lies 0.03 eV below the valence-band top."], "on_the_method": {"known_error": "This sort of defect wasn't checked systematically, but donors' levels deeper than 0.1 eV were 0.4 eV from measured ones on average, and anion vacancies' 0.6 eV; formation energies were 0.5 eV off for Schottky and Frenkel pairs, nearly all in halides, and a like calculation of neutral oxygen vacancies was 0.8 eV off."}}, "run_times": {"this_property": ["Our DFT code, HSE06 single point with band energies (32 atoms, 3×3×3 k-mesh, bands at 1 k-point): 1.9 min on 16 vCPUs (AMD EPYC).", "Our DFT code, r²SCAN single point with band energies (32 atoms, 54 k-points, bands at 4 k-points): 10 s on 16 vCPUs (AMD EPYC).", "Our DFT code, r²SCAN DFPT Γ-point phonons, permittivity and Born charges with their ground state (32 atoms, 3×3×3 k-mesh, further k-points of its own for the field's response): 76 s on 16 vCPUs (AMD EPYC).", "pydefect, finite-size charge corrections, 48 runs: 1 to 5 s each on 4 vCPUs, summing to 2.0 min.", "Its runs, timed or not, include those on the perfect crystal, and any on an element, but not those behind its hull of competing phases."]}}